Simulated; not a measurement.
{"formula": "Ga4AsP3", "space_group": "P-43m", "property": "surface energy and band edges", "of": {"face": "(2 1 1)", "terminations": ["half a plane of Ga2P2, with Ga2AsP at 1.14 Å beneath it as cut", "half a plane of Ga2P2, with Ga2AsP at 1.10 Å beneath it as cut"]}, "method": {"name": "r²SCAN on a slab", "program": "dft"}, "notes": ["The cut leaves half of one plane on each side, and a face that ends in a whole plane can have very different values.", "The cut breaks 8.1 Ga–P (2.37 Å) and 2.7 Ga–As (2.42 Å) bonds per nm², for the two new faces together.", "The slab's two sides differ, so its energy and stress are their means, and any pair of numbers is in the order of the terminations.", "The slab is bare and stoichiometric. A learned potential (PET-OMat) chose its cut.", "The remaining notes are on the crystal's structure and ground state.", "The gap in r²SCAN is typically 20 to 30% too narrow, by our tests."], "caution": "Some of these results are doubtful; see the notes after them.", "values": {"mean_surface_energy_J_per_m2": null, "ionisation_energy_eV": null, "electron_affinity_eV": null}, "structure": {"cell": {"a": 5.505}, "sites": [["Ga", "4e", 0.2542, 0.2542, 0.2542], ["As", "1a", 0, 0, 0], ["P", "3c", 0, 0.5, 0.5]], "relaxed_in": "r²SCAN", "starting_structure": "an ordered model of a disordered alloy, made by putting other elements into a structure from the Materials Project or the Crystallography Open Database and relaxing it with the learned potential PET-OMat", "slab": {"atoms": 64, "thickness_A": 18.0, "surface_cell": {"a": 7.78, "b": 9.53, "gamma": 90.0}}}, "ground_state": {"method": "r²SCAN", "program": "dft", "energy_above_hull_meV_per_atom": 6, "magnetic_order": "none"}, "notes_on_the_results": {"notes": ["As cut, the slab has an electric field inside, from a polar cut or from charge that passes between its sides, and it wasn't relaxed. Another termination of this face needn't have one. Such a field tilts a slab's levels, and makes its energy depend on its thickness. So its figures are unreliable, and none is given as a value."], "on_the_method": {"known_error": "None applies, since it gives no value."}}, "run_times": {"this_property": ["The learned potential PET-OMat, first guess at the structure, which DFT may not use (8 atoms): 9 s on 4 vCPUs (AMD EPYC).", "The learned potential PET-OMat, screening and relaxations of candidate slabs, 4 runs (at most 128 atoms): from 33 s (1 face) to 2.6 min (9 faces) on 16 vCPUs, summing to 5.2 min.", "r²SCAN single point, 15 runs (cell with vacuum): from 13 s (32 atoms, 16 k-points) to 4.2 min (64 atoms, 42 k-points) on 16 vCPUs (AMD EPYC), summing to 14 min.", "r²SCAN single point, 13 runs: from 10 s (8 atoms, 80 k-points) to 2.3 min (8 atoms, 1,218 k-points) on 4 vCPUs (AMD EPYC), summing to 7.1 min.", "r²SCAN relaxation in a fixed cell, 6 runs (cell with vacuum): from 13 s (24 atoms, 9 k-points, 4 steps) to 56 s (64 atoms, 6 k-points, 6 steps) on 16 vCPUs (AMD EPYC), summing to 3.0 min.", "r²SCAN single point with band energies, 3 runs (cell with vacuum): from 32 s (32 atoms, 16 k-points, bands at 24 k-points) to 1.8 min (64 atoms, 8 k-points, bands at 18 k-points) on 16 vCPUs (AMD EPYC), summing to 3.1 min.", "r²SCAN single point with band energies (8 atoms, 54 k-points, bands at 1 k-point): 7 s on 4 vCPUs (AMD EPYC).", "HSE06 single point with band energies (8 atoms, 54 k-points, bands at 1 k-point): 17 s on 16 vCPUs (AMD EPYC).", "HSE06 single point, 3 runs (cell with vacuum): from 3.5 min (24 atoms, 6 k-points) to 19 min (48 atoms, 6 k-points) on 16 vCPUs (AMD EPYC), summing to 26 min.", "Together these used 14 vCPU-hours.", "These runs were for 7 cuts of its faces together."]}}